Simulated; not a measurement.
{"formula": "MgPt3O6", "space_group": "Cmmm", "property": "point defect", "of": {"defect": "C on O's site", "site": ["O", "8p", 0.2129, 0.3727, 0]}, "method": {"name": "r²SCAN supercell at one k-point, searched from several starting structures in PBEsol, corrected for its size, and set against HSE06's band edges", "program": "VASP 6.6.1, with our DFT code for the band edges and the permittivity, and pydefect 0.10.1 for the correction", "known_error": "Twenty-four acceptors' levels were 0.26 eV from measured ones on average, and mostly too deep; formation energies were 0.5 eV off for Schottky and Frenkel pairs, nearly all in halides, and a like calculation of neutral oxygen vacancies was 0.8 eV off."}, "notes": ["Only the nearest neighbours are listed, so longer bonds may be left out."], "caution": "Some of these results are doubtful; see the notes after them.", "values": {"host_band_gap_eV": 1.33, "stable_charges": [0], "further_charges_may_be_stable": true, "transition_levels": [], "formation_energy_with_fermi_level_at_valence_band_top_eV": {"0": 4.81}, "formation_energy_with_fermi_level_in_mid_gap_eV": 4.81, "growth_for_these_energies": {"chemical_potentials_from_elements_at_0_K_eV": {"C": -2.94, "O": -1.08}, "in_equilibrium_with": ["elemental Pt", "solid MgCO₃ from the Materials Project", "solid Mg₆PtO₈ from our own calculations"]}}, "structure": {"cell": {"a": 7.094, "b": 9.909, "c": 3.187}, "sites": [["Mg", "2a", 0, 0, 0], ["Pt", "2b", 0.5, 0, 0], ["Pt", "4f", 0.25, 0.25, 0.5], ["O", "4j", 0, 0.1482, 0.5], ["O", "8p", 0.2129, 0.3727, 0]], "relaxed_in": "r²SCAN", "starting_structure": "a calculated one from the Materials Project"}, "ground_state": {"method": "r²SCAN", "program": "our DFT code", "energy_above_hull_meV_per_atom": 0, "magnetic_order": "none"}, "notes_on_the_results": {"notes": ["Charges from 0 to −2 were calculated, in a supercell of 80 atoms whose images lie 9.5 Å apart. There, at one k-point, VASP relaxed seven defect structures with PBEsol, and then, with r²SCAN, the best at each charge that the defect held. A relaxation stops, often at its first step in the second functional, once it is predicted to gain under 4 meV more in the first or 8 meV in the second, and that gain is counted. One that runs out of steps may have up to 50 meV left. The size correction (after Kumagai and Oba) uses a static permittivity of 12.2 to 18.6 by axis. Of two sites it is on the one that is lowest at a charge of −2, by 2.15 eV in PBEsol. Its other charges were started only there, and on another site its levels may differ.", "Aligned by the mean electrostatic potential, HSE06's valence-band top lies 0.43 eV below r²SCAN's, and its conduction-band bottom 0.41 eV above r²SCAN's, whose gap is 0.49 eV with the supercell's settings. These values leave out spin–orbit coupling, which narrows the ground state's gap by 0.04 eV. Unless it is said below, a deep level stays put while those edges move, so its depth changes by that edge's shift.", "The defect is neutral at every Fermi level, with no level in the gap.", "At a charge of 0, it has 3 Pt at 1.83 to 1.92 Å, where O had 3 Pt at 1.97 to 2.02 Å and 1 Mg at 2.40 Å, and lies 0.4 Å off the site.", "By these energies the crystal can't form from O₂ at 1000 K and 1 bar (−1.10 eV for O), so the growth that needs the least of that gas is taken, whether or not it is the best.", "No run was made at a positive charge, since the search stops where PBEsol shows no level of the defect's own for more holes, so such a state isn't ruled out.", "The remaining notes are on the crystal's structure and ground state.", "In our tests on compounds of Rh, Ir, Pd, Pt or Au with oxygen or a halogen, so narrow a gap in r²SCAN was typically 45 to 65% narrower than HSE06's, which may itself be too wide."]}, "run_times": {"this_property": ["Our DFT code, r²SCAN single point (10 atoms, 105 k-points): 5 s on 4 vCPUs (Intel Xeon).", "Our DFT code, HSE06 single point with band energies (10 atoms, 150 k-points, bands at 5 k-points): 49 s on 16 vCPUs (Intel Xeon).", "Our DFT code, r²SCAN single point with band energies (10 atoms, 150 k-points, bands at 4 k-points): 10 s on 4 vCPUs (Intel Xeon).", "Our DFT code, r²SCAN DFPT Γ-point phonons, permittivity and Born charges with their ground state (10 atoms, 336 k-points, 1,344-point k-mesh for the field's response in a reduced basis): 13 min on 16 vCPUs (Intel Xeon).", "pydefect, finite-size charge corrections, 4 runs: 2 s each on 4 vCPUs (AMD EPYC), summing to 8 s.", "Its runs, timed or not, include those on the perfect crystal, and any on an element, but not those behind its hull of competing phases."]}}